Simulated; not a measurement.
{"material": "amorphous SiO₂/largely crystalline HfO₂ with an oxide layer of 50% La and 50% Tm", "family": "dipole layers between amorphous silica and largely crystalline hafnia", "design": {"dopant": "La", "codopant": "Tm", "share": 50}, "added_cations_1e14_per_cm2": {"La": 3.63, "Tm": 3.63}, "method": "Learned potentials made this structure. NEP89 quenched the two films, and PET-MAD relaxed them, and then, with every mass set to 25 u, melted the middle of the stack at 5000 K, held it at 3200 K for 4.5 ps, cooled it to 1400 K in 9 ps and then to 100 K, and relaxed it. r²SCAN in our DFT code at 500 eV (PAW, Γ point, dipole correction) then relaxed it for up to 12 steps, towards 0.12 eV/Å. Atoms tagged 0 stayed where the potentials put them, and those tagged 2 moved as one body. The undoped stacks' and crystalline oxides' values were calculated beforehand in our DFT code, with the same PAW files. A threshold shift is the vacuum step of a blank, which is the same stack with a layer of HfO₂, less this stack's. The learned potential is poor for open 4f shells, so it melted Lu in place of Tm, and only the DFT relaxation tells the two apart. There Tm is trivalent, with its 4f electrons held in the core, so their levels are left out of the gap.", "check_against_measurements": "This method missed its check: for six elements, differences between mean shifts were 0.32 V off, where 0.25 was allowed and predicting no change gives 0.44. That supports a large change's direction, and not its size. The other quantities are unchecked. No measured shift was compared for Tm.", "limits": "There is no silicon channel, gate metal or fixed charge, and the layer was put at the interface by hand. The potentials have no explicit long-range electrostatics. PET-MAD's energies favour large dipoles more than r²SCAN's do, so it probably exaggerates differences between layers. The slab's free faces can set its gap. The melt's height is fixed by an assumed volume for each oxide, which the added thickness mostly repeats.", "note": "This is one small glass. Its step scatters from glass to glass by 0.6 to 1.2 V, depending on the layer, so only the mean of many is a prediction. A state's shares are as our DFT code divides it among the atoms, and another division would give other shares.", "caution": "Some of these results are doubtful; see the notes after them.", "zero_of_the_shifts": "The blank only adds HfO₂ to HfO₂, which should shift nothing, yet its vacuum step lies 0.26 ± 0.05 V from that of the stack with no layer, for an unknown cause. So the zero of these shifts is unsure by about that much, and those from the blank were mostly more negative than the measured ones.", "threshold_shift_of_all_cells_V": {"mean": -0.441, "standard_error": 0.075, "cells": 128, "mean_from_the_stack_with_no_layer": -0.177}, "r2SCAN": {"vacuum_step_hafnia_less_silica_eV": -2.012, "slab_gap_eV": 4.389, "highest_filled_state_shares": {"O": 0.95, "Si": 0.03, "Hf": 0.01, "Tm": 0.0, "La": 0.0}, "lowest_empty_state_shares": {"O": 0.4, "Si": 0.0, "Hf": 0.6, "Tm": 0.0, "La": 0.0}, "threshold_shift_V": 1.005, "largest_force_left_eV_per_angstrom": 0.107, "dopants": {"La": {"effective_coordination_number": 5.46, "oxygen_bond_angstrom": 2.432, "share_of_its_oxygens_on_Si": 0.26, "share_of_its_oxygens_on_Hf": 0.84}, "Tm": {"effective_coordination_number": 5.98, "oxygen_bond_angstrom": 2.225, "share_of_its_oxygens_on_Si": 0.37, "share_of_its_oxygens_on_Hf": 0.74}}, "Si_O_Si_bridges": 43, "oxygens_on_one_Si": 11, "O_O_bonds": 0}, "structure_from_the_learned_potentials": {"cell_angstrom": [10.5, 10.5, 29.0], "elements": "O Si O Si O O O O O O Si O Si O O O O Si O Si O O O Si O O Si O O O O Si Si Si O O Si O Si O O O O O O O Si Si Si O Si O Si Si O Si O O O O Si O Si Si O O O O O O Si O O Hf O O Hf Hf Hf Hf O Hf O O Hf O Hf Hf Hf Hf O Hf O O O Hf O O Hf Hf O O O O O O O O O O O Hf Hf O O O O O Hf O Hf Hf O Hf Hf O O O Hf O O O O O O O Hf O O O O O O O O O O O Tm O Tm O O O La Tm La La O O O O Tm La", "tags": "01110011101001001010010001100110000011100011000111010000011110111111101121121222211212222111122112211222212212121121222121121112222112111112121111111111111111111111", "positions_angstrom": [[3.092, 1.121, 7.551], [9.234, 9.802, 10.293], [5.415, 5.775, 9.67], [6.633, 8.77, 11.12], [2.183, 6.984, 5.76], [3.866, 6.94, 7.8], [1.617, 2.298, 9.478], [9.512, 8.632, 9.148], [5.6, 4.235, 14.454], [9.058, 6.115, 8.469], [0.793, 2.979, 10.709], [5.565, 9.463, 7.392], [1.804, 0.98, 8.516], [2.165, 8.591, 11.875], [3.583, 2.873, 5.737], [0.832, 9.074, 6.398], [8.964, 0.765, 9.644], [8.568, 6.41, 6.958], [0.04, 9.85, 11.187], [7.041, 9.083, 7.954], [3.903, 4.361, 8.034], [0.194, 6.979, 10.713], [1.005, 6.893, 8.071], [4.42, 4.039, 6.52], [9.868, 6.897, 6.069], [5.441, 9.422, 11.965], [6.934, 3.075, 11.852], [9.535, 0.22, 5.39], [8.294, 2.97, 8.019], [9.369, 0.196, 13.315], [0.933, 1.901, 11.95], [8.001, 0.454, 5.923], [0.483, 0.132, 6.125], [3.167, 1.306, 5.946], [6.786, 10.088, 5.185], [8.024, 4.979, 6.336], [2.771, 5.236, 11.753], [6.747, 4.677, 11.768], [8.916, 1.647, 13.875], [7.524, 7.674, 7.2], [7.779, 2.079, 5.744], [0.487, 0.898, 7.571], [6.664, 8.894, 9.497], [10.452, 8.096, 13.269], [7.997, 10.326, 7.452], [5.934, 3.531, 6.726], [3.774, 6.914, 6.156], [8.57, 2.338, 9.494], [4.64, 3.296, 13.57], [9.766, 3.189, 10.202], [7.532, 3.424, 6.668], [4.37, 5.948, 12.106], [3.947, 5.738, 8.907], [5.308, 9.598, 5.795], [4.627, 8.132, 5.444], [0.841, 7.464, 6.547], [4.285, 0.281, 5.378], [7.21, 2.507, 10.375], [8.149, 8.723, 14.52], [8.107, 9.394, 11.393], [9.606, 9.266, 14.069], [4.343, 5.45, 5.692], [10.222, 7.12, 9.147], [5.771, 5.884, 11.253], [8.196, 2.642, 12.813], [2.33, 4.688, 20.213], [1.862, 6.288, 12.689], [2.902, 5.726, 10.129], [10.327, 9.668, 15.512], [1.712, 0.873, 5.313], [0.957, 7.509, 12.075], [3.901, 2.393, 14.723], [3.783, 3.064, 21.809], [6.335, 5.346, 18.661], [7.218, 3.194, 18.397], [8.984, 8.31, 23.763], [1.795, 0.055, 11.436], [10.28, 3.059, 23.391], [2.369, 8.311, 22.29], [5.032, 3.059, 23.393], [6.504, 10.059, 22.001], [6.539, 1.076, 18.7], [5.428, 9.817, 18.684], [9.033, 6.558, 21.805], [10.423, 4.603, 16.842], [8.983, 1.312, 23.763], [10.28, 6.558, 23.391], [10.282, 10.058, 23.392], [7.617, 1.309, 22.287], [10.401, 1.007, 16.602], [2.812, 8.337, 20.114], [9.171, 9.828, 19.518], [4.957, 1.542, 19.798], [9.032, 10.058, 21.806], [3.734, 8.312, 23.766], [3.524, 3.073, 19.653], [6.429, 8.105, 16.424], [3.734, 4.816, 23.767], [2.368, 4.812, 22.291], [3.361, 6.374, 19.644], [7.949, 8.331, 20.18], [0.925, 4.809, 23.813], [3.734, 1.312, 23.766], [8.984, 4.811, 23.764], [1.255, 6.561, 22.002], [1.704, 1.248, 16.02], [9.034, 3.06, 21.805], [6.177, 8.308, 23.811], [2.321, 6.267, 17.947], [6.506, 3.059, 22.002], [0.181, 10.422, 18.249], [5.032, 10.058, 23.392], [4.629, 8.453, 17.09], [10.354, 8.107, 19.271], [6.176, 1.309, 23.814], [8.678, 4.365, 15.922], [1.255, 3.06, 22.004], [1.255, 10.061, 22.003], [7.618, 4.809, 22.288], [4.789, 4.717, 19.748], [2.367, 1.311, 22.292], [9.121, 6.617, 19.67], [4.968, 6.961, 18.531], [7.617, 8.31, 22.288], [3.679, 10.207, 19.691], [10.08, 4.884, 18.964], [2.462, 1.298, 20.122], [3.783, 10.06, 21.808], [5.031, 6.558, 23.391], [6.504, 6.559, 22.001], [3.784, 6.562, 21.807], [7.799, 4.884, 20.2], [7.905, 6.506, 18.124], [0.926, 8.31, 23.815], [8.173, 1.27, 20.053], [10.184, 6.553, 16.475], [8.912, 3.25, 19.51], [1.456, 4.158, 15.68], [8.038, 10.319, 17.851], [0.926, 1.309, 23.815], [2.211, 10.309, 9.526], [6.176, 4.808, 23.813], [5.92, 5.028, 16.798], [4.818, 9.946, 15.542], [3.252, 3.925, 12.891], [10.207, 2.2, 14.67], [6.668, 7.194, 11.547], [1.421, 4.296, 11.312], [6.863, 3.251, 16.012], [3.077, 9.812, 17.745], [6.979, 10.084, 15.848], [2.666, 0.331, 13.258], [5.534, 2.488, 12.47], [3.538, 3.043, 17.677], [3.5, 5.078, 16.13], [1.779, 2.304, 14.012], [7.911, 6.59, 15.672], [3.914, 8.828, 13.538], [5.94, 1.457, 16.854], [3.458, 7.518, 15.758], [7.865, 1.424, 15.101], [9.906, 2.626, 17.779], [3.756, 1.172, 16.497], [1.13, 8.254, 17.258]]}, "structure_after_r2SCAN": {"cell_angstrom": [10.5, 10.5, 29.0], "elements": "O Si O Si O O O O O O Si O Si O O O O Si O Si O O O Si O O Si O O O O Si Si Si O O Si O Si O O O O O O O Si Si Si O Si O Si Si O Si O O O O Si O Si Si O O O O O O Si O O Hf O O Hf Hf Hf Hf O Hf O O Hf O Hf Hf Hf Hf O Hf O O O Hf O O Hf Hf O O O O O O O O O O O Hf Hf O O O O O Hf O Hf Hf O Hf Hf O O O Hf O O O O O O O Hf O O O O O O O O O O O Tm O Tm O O O La Tm La La O O O O Tm La", "tags": "01110011101001001010010001100110000011100011000111010000011110111111101121121222211212222111122112211222212212121121222121121112222112111112121111111111111111111111", "positions_angstrom": [[3.092, 1.121, 7.551], [9.287, 9.754, 10.26], [5.421, 5.772, 9.635], [6.702, 8.662, 11.097], [2.183, 6.984, 5.76], [3.866, 6.94, 7.8], [1.621, 2.351, 9.39], [9.544, 8.605, 9.104], [5.734, 4.075, 14.236], [9.058, 6.115, 8.469], [0.804, 2.94, 10.657], [5.565, 9.463, 7.392], [1.804, 0.98, 8.516], [2.201, 8.467, 11.729], [3.583, 2.873, 5.737], [0.832, 9.074, 6.398], [9.058, 0.725, 9.624], [8.568, 6.41, 6.958], [0.091, 9.726, 11.152], [7.041, 9.083, 7.954], [3.903, 4.361, 8.034], [0.185, 6.865, 10.671], [1.005, 6.893, 8.071], [4.42, 4.039, 6.52], [9.868, 6.897, 6.069], [5.512, 9.267, 11.972], [6.891, 2.931, 11.756], [9.535, 0.22, 5.39], [8.294, 2.97, 8.019], [9.4, 0.073, 13.198], [0.958, 1.81, 11.848], [8.001, 0.454, 5.923], [0.483, 0.132, 6.125], [3.167, 1.306, 5.946], [6.786, 10.088, 5.185], [8.024, 4.979, 6.336], [2.796, 5.18, 11.719], [6.714, 4.534, 11.648], [8.936, 1.508, 13.771], [7.524, 7.674, 7.2], [7.779, 2.079, 5.744], [0.487, 0.898, 7.571], [6.666, 8.843, 9.486], [10.49, 7.973, 13.166], [7.997, 10.326, 7.452], [5.934, 3.531, 6.726], [3.774, 6.914, 6.156], [8.602, 2.282, 9.459], [4.678, 3.182, 13.43], [9.756, 3.156, 10.208], [7.532, 3.424, 6.668], [4.418, 5.947, 12.075], [3.947, 5.738, 8.907], [5.308, 9.598, 5.795], [4.627, 8.132, 5.444], [0.841, 7.464, 6.547], [4.285, 0.281, 5.378], [7.214, 2.357, 10.302], [8.15, 8.543, 14.32], [8.155, 9.325, 11.346], [9.603, 9.12, 13.92], [4.343, 5.45, 5.692], [10.224, 7.092, 9.122], [5.809, 5.819, 11.205], [8.096, 2.488, 12.789], [2.257, 4.424, 19.994], [1.905, 6.226, 12.666], [2.902, 5.696, 10.122], [10.309, 9.48, 15.368], [1.712, 0.873, 5.313], [0.989, 7.408, 11.983], [3.927, 2.333, 14.608], [3.727, 2.806, 21.582], [6.27, 5.106, 18.465], [7.18, 2.941, 18.182], [8.927, 8.052, 23.537], [1.826, -0.04, 11.426], [10.224, 2.801, 23.165], [2.313, 8.054, 22.064], [4.976, 2.802, 23.167], [6.448, 9.802, 21.775], [6.478, 0.835, 18.494], [5.369, 9.555, 18.496], [8.976, 6.301, 21.579], [10.401, 4.408, 16.646], [8.927, 1.054, 23.537], [10.224, 6.301, 23.165], [10.225, 9.801, 23.166], [7.561, 1.052, 22.061], [10.35, 0.826, 16.408], [2.748, 8.082, 19.883], [9.104, 9.589, 19.296], [4.881, 1.285, 19.57], [8.976, 9.8, 21.58], [3.678, 8.055, 23.54], [3.454, 2.82, 19.429], [6.383, 7.853, 16.183], [3.678, 4.558, 23.541], [2.312, 4.555, 22.065], [3.279, 6.113, 19.422], [7.883, 8.08, 19.964], [0.868, 4.552, 23.587], [3.678, 1.055, 23.54], [8.928, 4.553, 23.538], [1.199, 6.304, 21.776], [1.65, 1.106, 15.848], [8.978, 2.802, 21.579], [6.121, 8.051, 23.585], [2.218, 5.989, 17.749], [6.449, 2.801, 21.776], [0.1, 10.222, 18.048], [4.975, 9.801, 23.166], [4.615, 8.232, 16.912], [10.278, 7.871, 19.032], [6.12, 1.051, 23.588], [8.653, 4.156, 15.756], [1.199, 2.802, 21.778], [1.199, 9.804, 21.777], [7.562, 4.552, 22.062], [4.716, 4.466, 19.534], [2.311, 1.053, 22.065], [9.052, 6.386, 19.44], [4.878, 6.692, 18.299], [7.561, 8.052, 22.062], [3.607, 9.966, 19.468], [10.014, 4.667, 18.75], [2.386, 1.051, 19.907], [3.727, 9.803, 21.581], [4.975, 6.301, 23.165], [6.448, 6.301, 21.774], [3.728, 6.305, 21.581], [7.741, 4.64, 19.981], [7.823, 6.272, 17.904], [0.87, 8.052, 23.589], [8.106, 1.024, 19.843], [10.132, 6.346, 16.265], [8.867, 3.013, 19.29], [1.449, 3.983, 15.478], [7.944, 10.045, 17.663], [0.87, 1.051, 23.589], [2.236, 10.322, 9.518], [6.12, 4.551, 23.587], [5.858, 4.745, 16.625], [4.794, 9.711, 15.372], [3.318, 3.876, 12.789], [10.22, 2.133, 14.497], [6.785, 7.073, 11.495], [1.434, 4.234, 11.314], [6.858, 3.011, 15.845], [3.025, 9.594, 17.524], [6.953, 9.848, 15.651], [2.677, 0.198, 13.233], [5.478, 2.312, 12.308], [3.495, 2.796, 17.472], [3.49, 4.875, 15.973], [1.774, 2.25, 13.897], [7.895, 6.363, 15.437], [3.907, 8.569, 13.406], [5.908, 1.202, 16.641], [3.404, 7.309, 15.609], [8.031, 1.188, 15.102], [9.882, 2.429, 17.589], [3.711, 0.939, 16.256], [1.088, 8.038, 17.051]]}, "notes_on_the_results": {"known_limit": "Where our DFT code holds a lanthanide's 4f shell in the core, it uses pslibrary's PAW files with an added f projector. That projector was set by agreement with VASP, so a repeat in VASP isn't wholly independent. "}, "run_times": ["melt and quench of 2 cells with the learned potential PET-MAD, 64 runs (164 atoms): 2,121 to 5,505 s each on 4 vCPUs (AMD EPYC, Intel Xeon).", "r²SCAN relaxation in our DFT code, 128 runs (164 atoms): 119 to 1,366 s each on 16 vCPUs (AMD EPYC, Intel Xeon).", "HSE06 single point in our DFT code, 4 runs (164 atoms): 464 to 1,400 s each on 16 vCPUs (AMD EPYC, Intel Xeon)."]}